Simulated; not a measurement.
{"formula": "CaMg2As2", "space_group": "P-3m1", "property": "vacancy", "of": {"defect": "Ca vacancy", "charge": 0}, "method": {"name": "r²SCAN supercell, relaxed in a fixed cell", "program": "dft", "known_error": "In 25 pure metals the vacancy's energy was 0.3 eV from the measured one on average and up to 1.1 eV off, and five vacancies other than O's in compounds with a gap were 0.2 to 1.1 eV too low; no alloy or metallic compound was checked, and of magnetic compounds only two oxides, whose O vacancies were 0.3 and 0.9 eV too high."}, "notes": ["It is in a supercell of 60 atoms that repeats every 11.2 Å.", "In the compound the chemical potential of Ca is at most its element's, and wherever it is lower, the vacancy costs less by as much.", "This functional tends to spread holes that may really be localised, with a distortion and a deep level, and no starting structure was made to localise a single one.", "Only the neutral defect was calculated, though in a crystal with a gap a charged one may cost less.", "The remaining notes are on the crystal's structure and ground state.", "The gap in r²SCAN is typically 20 to 30% too narrow, by our tests."], "caution": "Some of these results are doubtful; see the notes after them.", "values": {"formation_energy_with_its_atom_put_in_its_element_eV": 4.96, "the_same_with_no_atom_moved_eV": 5.36, "element_as": "fcc Ca (space group Fm-3m)", "change_of_net_moment_muB": 0.0}, "structure": {"cell": {"a": 4.347, "c": 7.117}, "sites": [["Ca", "1a", 0, 0, 0], ["Mg", "2d", "1/3", "2/3", 0.3662], ["As", "2d", "1/3", "2/3", 0.7492]], "relaxed_in": "r²SCAN", "starting_structure": "a measured one from the Crystallography Open Database"}, "ground_state": {"method": "r²SCAN", "program": "dft", "energy_above_hull_meV_per_atom": 0, "magnetic_order": "none"}, "notes_on_the_results": {"notes": ["Relaxing moves the nearest atoms: 6 As by 0.09 Å outwards; 6 Mg by 0.15 Å inwards.", "The crystal's gap in r²SCAN is 1.67 eV, and the vacancy leaves 2.0 holes in the valence band or near it. Electrons or holes crowd the band of so small a cell, and an estimate of that, 0.37 eV, has been taken off the energy. Even so, the vacancy's energy can lie 0.5 eV from a lone one's.", "A learned potential (PET-OMat) gave DFT its first guess, and found no other low minimum by pushing the atoms around this vacancy. Two further starting structures for DFT had a new bond between two of the vacancy's anions. Those gave no clearly lower form."]}, "run_times": {"this_property": ["The learned potential PET-OMat, relaxations of a supercell with a vacancy (59 atoms, 1 defect position): 26 s on 16 vCPUs (AMD EPYC).", "r²SCAN relaxation in a fixed cell, 4 runs (4 k-points): from 14 s (60 atoms, 4 steps) to 39 s (59 atoms, 8 steps) on 16 vCPUs (AMD EPYC), summing to 1.8 min.", "r²SCAN single point, 7 runs (59 atoms): from 15 s to 34 s (both of those: 4 k-points, spin-polarised) on 16 vCPUs, summing to 3.1 min.", "r²SCAN single point, 3 runs: from 5 s (5 atoms, 324 k-points) to 23 s (59 atoms, 4 k-points) on 4 vCPUs, summing to 33 s.", "Together these used 88 vCPU-minutes.", "Its runs, timed or not, include those on the perfect crystal, but not any shared ones behind its element's energy."]}}